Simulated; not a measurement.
{"material": "amorphous Hf₆₆Al₃₄ oxide", "nominal_atomic_percent": {"Al": 12.01, "Hf": 23.32, "O": 64.66}, "how_its_cells_were_made": "The learned potential PET-MAD-S 1.6 cooled 6 melts of about 100 atoms (starting temperature 3900 to 4500 K) at 86 to 99 K/ps, with its pressure corrected to DFT's, to 45% of their starting temperature, and then to 300 K in a few ps. VASP, in r²SCAN+rVV10 without spin, then relaxed each glass's atoms and volume at 0 K. Springs kept the hot anions from pairing. So fast a quench leaves more disorder than a real glass has, and the composition may really crystallise or unmix.", "cell": "Number 4 of 6. One cell's values scatter about the glass's.", "atoms_in_the_cell": {"Al": 12, "Hf": 23, "O": 64}, "structure": {"method": "A learned potential's quench, last relaxed in r²SCAN+rVV10 by our DFT code.", "cubic_cell_side_angstrom": 10.556, "positions_angstrom": {"Al": [[3.99, 4.08, 1.09], [5.61, 8.54, 0.58], [7.91, 1.68, 5.59], [3.43, 6.87, 1.84], [6.74, 5.76, 9.07], [0.97, 4.42, 6.37], [3.65, 10.39, 3.51], [6.57, 10.53, 2.76], [8.55, 9.52, 0.78], [6.12, 9.49, 5.41], [3.46, 2.21, 6.03], [9.82, 9.08, 3.24]], "Hf": [[5.87, 3.25, 3.91], [9.28, 3.87, 3.38], [8.97, 4.42, 7.52], [1.69, 5.26, 9.56], [9.95, 6.52, 4.88], [0.89, 2.83, 1.11], [2.85, 7.35, 5.08], [6.51, 9.57, 8.57], [1.46, 9.9, 1.03], [9.49, 7.77, 8.93], [6.76, 5.88, 2.34], [1.58, 9.94, 7.67], [9.38, 9.84, 6.39], [4.16, 7.53, 7.96], [9.32, 1.18, 9.41], [3.33, 1.68, 9.15], [6.14, 1.58, 0.46], [2.25, 4.2, 3.81], [8.52, 4.34, 0.28], [6.3, 2.49, 7.88], [0.21, 6.68, 1.58], [0.9, 1.04, 4.54], [6.55, 6.38, 5.95]], "O": [[9.3, 8.52, 4.9], [7.59, 0.71, 8.29], [9.52, 3.22, 9.33], [9.94, 4.32, 5.59], [9.57, 9.55, 9.81], [8.81, 6.2, 1.28], [1.46, 5.86, 5.51], [9.5, 3.01, 1.52], [4.45, 6.67, 6.04], [3.05, 6.05, 3.39], [0.9, 10.0, 5.75], [10.41, 0.49, 7.9], [1.81, 3.06, 5.73], [0.39, 5.2, 3.19], [2.11, 7.95, 1.33], [3.19, 5.96, 8.51], [2.66, 3.4, 2.05], [4.44, 2.7, 0.14], [9.64, 1.14, 5.35], [7.54, 10.5, 5.59], [0.08, 8.35, 7.5], [5.3, 0.85, 9.2], [8.55, 5.78, 9.13], [2.73, 0.99, 7.28], [8.56, 6.24, 6.51], [2.7, 8.39, 6.91], [6.16, 7.02, 8.03], [5.17, 7.34, 1.78], [2.03, 3.15, 9.83], [7.07, 2.98, 9.91], [6.54, 5.49, 0.21], [7.89, 2.78, 4.26], [0.4, 7.62, 3.46], [0.52, 6.94, 9.95], [3.25, 8.75, 3.87], [0.64, 2.73, 3.33], [4.0, 3.42, 4.69], [7.28, 8.53, 10.44], [5.38, 10.26, 4.01], [4.25, 2.83, 7.65], [7.55, 4.08, 2.16], [6.6, 7.92, 4.86], [3.0, 1.01, 4.65], [0.35, 1.05, 0.36], [6.17, 1.72, 2.5], [3.19, 5.58, 0.6], [5.68, 10.15, 1.26], [2.3, 10.4, 9.62], [6.72, 4.54, 7.75], [4.77, 8.61, 9.6], [0.44, 10.42, 3.01], [8.1, 9.67, 2.6], [8.11, 8.76, 7.67], [8.52, 5.86, 3.74], [10.05, 8.68, 1.45], [8.24, 2.68, 7.03], [6.28, 5.15, 4.41], [0.43, 4.78, 0.6], [2.92, 0.21, 1.94], [0.48, 4.82, 7.95], [5.13, 4.49, 2.33], [6.04, 2.12, 5.83], [8.01, 0.65, 0.41], [5.34, 9.37, 6.98]]}}, "density": {"method": "The volume that VASP's r²SCAN+rVV10 gave after the learned potential's quench.", "known_error": "It was 4% from the measured density (root mean square) in 45 oxide glasses and dense films.", "g_per_cm3": 7.7}, "thermal_conductivity": {"method": "Calculated by the harmonic theory of Allen and Feldman, in r²SCAN+rVV10 without spin, by our plane-wave PAW DFT code. That relaxed the cell's atoms again at its volume, to 0.003 eV/Å, and found its force constants by perturbation theory, at 500 eV and Γ. They were interpolated to 4×4×4 wavevectors, with the long-ranged forces of the Born charges. A mode's diffusivity sums its couplings to the others by the heat flux, and we gave that sum's delta function a Gaussian's standard deviation of 1.3 meV, which is four spacings of the lower half of the modes. The modes have Bose–Einstein statistics, and the structure is frozen at every temperature. Anharmonicity, the long free paths of sound waves, any electrons' heat and a film's interfaces are left out.", "known_error": "It usually reads low, and it failed its check on films. For about 55 bulk oxide glasses at room temperature, it gave a median 0.8 of the measured value, and 0.65 to 1.1 for eight in ten. About a quarter of those were measured as diffusivities, which we multiplied by our own heat capacities. For 19 oxide and nitride films the median was 0.8 too, but that range was 0.5 to 1.6, and it predicted the changes between one laboratory's films no better than assuming none. In–Zn and In–Ga–Zn oxides read 0.45 to 0.75, and no oxide of Hf or Zr could be checked. Other temperatures are nearly unchecked, and the cold values can be much lower still, as Si₃N₄'s was at 100 K.", "at_300_k_w_per_m_k": 0.857, "along_x_y_and_z_at_300_k_w_per_m_k": [0.845, 0.845, 0.881], "by_temperature_w_per_m_k": {"100 K": 0.38, "150 K": 0.549, "200 K": 0.683, "250 K": 0.784, "300 K": 0.857, "400 K": 0.95, "500 K": 1.0, "600 K": 1.04}}, "dielectric_response": {"method": "Perturbation theory in r²SCAN+rVV10 by our DFT code, on a shifted 2×2×2 mesh, with the ions' part from the harmonic modes at Γ. One soft mode can dominate that part in a cell.", "known_error": "These weren't themselves checked against measurements. In 356 oxide cells both constants were a median 2% above those of a method in VASP, whose static constant erred by about 25% against measured oxides. That one was 1.6 to 1.8 times too high for five of nine films with much La or Zr, and only 0.4 to 0.6 of the four highest measured constants, those of Nb₂O₅, SrTa₂O₆, LaLuO₃ and a bismuth borate.", "electronic_dielectric_constant": 3.9, "static_dielectric_constant": 15.8, "mean_born_charges_e": {"Al": 2.95, "Hf": 4.83, "O": -2.29}}, "run_times": ["r²SCAN+rVV10 relaxation, perturbation theory with a field and Allen–Feldman sums in our DFT code (99 atoms): 665 s on 16 vCPUs (AMD EPYC)."]}